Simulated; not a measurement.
{"formula": "TeSe", "space_group": "P1", "property": "dielectric response", "method": {"name": "r²SCAN perturbation theory for the field, and r²SCAN+rVV10 finite displacements for the vibrations, at 0 K", "program": "dft", "known_error": "In our tests against measurements, in r²SCAN, electronic permittivities of main-group and closed-shell compounds were typically 4% too high (65 crystals), and static ones from 20 to 40 were 16% off (20, mostly measured at room temperature)."}, "notes": ["In our tests on crystals that have gaps under 1.5 eV and no Pb or Bi, the electronic permittivity was up to 40% off.", "The indices and the reflectance, at normal incidence, hold well below the gap and above the vibrations, and the polarisability is by Clausius and Mossotti's relation. A single permittivity is a mean over directions, and the single index and the reflectance follow from the mean electronic permittivity. The principal indices are listed lowest first, and the birefringence is their spread.", "Tensors have x along a and y in the plane of a and b, and a Born tensor is that of the atom at its site's listed position, with a row for each direction of the field. An element's sites are numbered in the structure's order.", "The listed frequencies are harmonic, at Γ and transverse, with each degenerate set given once. Stability away from Γ wasn't calculated.", "The static permittivity is for a cell that keeps its shape, so it leaves out any part from a piezoelectric strain.", "The values leave out spin–orbit coupling.", "The remaining notes are on the crystal's structure and ground state.", "Without spin–orbit coupling, a narrow gap in r²SCAN+rVV10 of a compound of Sb, Te, Hg or Tl can be too wide as well as too narrow.", "With spin–orbit coupling a gap in r²SCAN+rVV10 is usually too narrow, so it needn't be nearer the real one than the gap without."], "caution": "Some of these results are doubtful; see the notes after them.", "values": {"static_permittivity": 24.1, "electronic_permittivity": 18.4, "ionic_permittivity": 5.68, "refractive_index": 4.29, "principal_refractive_indices": [3.916, 3.952, 4.921], "birefringence": 1.005, "reflectance_below_the_gap": 0.387, "electronic_polarisability_Å3_per_formula_unit": 12.3, "static_permittivity_tensor": [[23.3, 1.3, -2.1], [1.3, 20.1, -3.3], [-2.1, -3.3, 28.8]], "electronic_permittivity_tensor": [[15.6, 0.2, -1.0], [0.2, 16.2, -2.5], [-1.0, -2.5, 23.3]], "born_charges_e": [{"site": "Te1", "mean": 0.94, "tensor": [[2.69, -0.11, 0.08], [-0.03, -1.19, 1.01], [-0.14, 2.03, 1.31]]}, {"site": "Te2", "mean": 0.98, "tensor": [[3.23, -0.53, -0.58], [-0.51, -1.48, 1.46], [-0.72, 2.37, 1.18]]}, {"site": "Te3", "mean": 0.68, "tensor": [[-0.98, 1.41, 0.92], [1.42, 2.25, -1.07], [1.18, -1.66, 0.77]]}, {"site": "Se1", "mean": -1.12, "tensor": [[-1.49, -1.05, -0.76], [-1.06, -0.32, -0.13], [-0.83, -0.51, -1.57]]}, {"site": "Se2", "mean": -1.04, "tensor": [[-1.88, -0.42, -0.23], [-0.59, 0.1, -0.63], [-0.35, -0.88, -1.34]]}, {"site": "Se3", "mean": -0.43, "tensor": [[-1.57, 0.7, 0.57], [0.77, 0.63, -0.64], [0.87, -1.34, -0.36]]}], "infrared_active_frequencies_cm-1": [42, 55, 63, 88, 99, 102, 108, 111, 120, 153, 165, 175, 178, 185, 204], "permittivity_that_each_adds": [0.34, 0.15, 0.0, 0.08, 1.66, 0.67, 0.59, 1.11, 0.73, 0.0, 0.07, 0.22, 0.0, 0.01, 0.01], "other_optical_frequencies_cm-1": [], "highest_polar_longitudinal_frequency_cm-1": 204}, "measured": ["Measured on SeTe (phase not stated): refractive index 2.8 (film, at 550 nm)."], "structure": {"cell": {"a": 4.314, "b": 4.361, "c": 10.986, "alpha": 89.07, "beta": 89.46, "gamma": 61.12}, "sites": [["Te", "1a", 0, 0, 0], ["Te", "1a", 0.0043, 0.9924, 0.5149], ["Te", "1a", 0.7362, 0.7229, 0.336], ["Se", "1a", 0.5047, 0.2229, 0.1666], ["Se", "1a", 0.504, 0.23, 0.6816], ["Se", "1a", 0.7339, 0.7725, 0.8357]], "relaxed_in": "r²SCAN+rVV10", "starting_structure": "a calculated one from the Materials Project"}, "ground_state": {"method": "r²SCAN+rVV10", "program": "dft", "energy_above_hull_meV_per_atom": 2, "magnetic_order": "none"}, "notes_on_the_results": {"notes": ["The least direct gap is only 0.71 eV in r²SCAN, whose gaps are usually too narrow, so the electronic permittivity and the figures that follow from it may be too large. In our tests r²SCAN's ε∞ was 7% above measurement in GaAs, but 29% in Cu₂O, whose band edge has d states.", "Of the 5.68 that the ions add to the mean permittivity, 1.66 comes from the vibration at 99 cm⁻¹ (kinetic energy 81% Te and 19% Se), 1.11 from that at 111 cm⁻¹ (73% Se and 27% Te) and 0.73 from that at 120 cm⁻¹ (67% Se and 33% Te). The lowest vibration that adds 0.1 or more is at 42 cm⁻¹ (76% Te and 24% Se), and adds 0.34. The polar vibrations' mean frequency, weighted by what each adds and taken over inverse squares, is 91 cm⁻¹.", "The lowest optical vibration's kinetic energy is 76% Te and 24% Se, and the highest one's 94% Se."]}, "run_times": {"this_property": ["r²SCAN+rVV10 finite-difference Γ-point phonons with their ground state (6 atoms, 252 k-points): 3.7 min on 16 vCPUs (AMD EPYC).", "r²SCAN DFPT permittivity and Born charges with their ground state (6 atoms, 252 k-points, 252-point k-mesh for the density and further k-points of its own for the field's response): 2.3 min on 16 vCPUs (AMD EPYC).", "Together these used 96 vCPU-minutes."]}}